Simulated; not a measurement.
{"formula": "AgAsTeO6", "space_group": "P-31c", "property": "point defect", "of": {"defect": "N on O's site"}, "method": {"name": "HSE06 supercell at one k-point, with the atoms held where r²SCAN left them after a search in PBEsol, and corrected for its size", "program": "VASP 6.6.1, with our DFT code for the band gap and the permittivities, and pydefect 0.10.1 for the correction"}, "notes": ["Charges from +1 to −1 were calculated, in a supercell of 72 atoms whose images lie 10.0 Å apart. There, at one mean-value k-point, away from Γ, VASP relaxed eight defect structures with PBEsol, and then, with r²SCAN, the best at each charge that the defect held. A relaxation stops, often at its first step in the second functional, once it is predicted to gain under 4 meV more in the first or 8 meV in the second, and that gain is counted. One that runs out of steps may have up to 50 meV left. The size correction (after Kumagai and Oba) uses a static permittivity of 6.1 to 10.9 by axis.", "Only the nearest neighbours are listed, so longer bonds may be left out.", "The remaining notes are on the crystal's structure and ground state.", "r²SCAN puts Cu's and Ag's filled d levels too high, so such a compound's gap is typically 0.8 to 1.5 eV too narrow, and can close."], "caution": "Some of these results are doubtful; see the notes after them.", "values": {"host_band_gap_eV": 2.11, "stable_charges": [0, -1], "transition_levels": [{"charges": "0/-1", "above_valence_band_eV": 1.06, "below_conduction_band_eV": 1.05}]}, "structure": {"cell": {"a": 5.023, "c": 10.606}, "sites": [["Ag", "2b", 0, 0, 0], ["As", "2c", "1/3", "2/3", 0.25], ["Te", "2d", "2/3", "1/3", 0.25], ["O", "12i", 0.0135, 0.3848, 0.1504]], "relaxed_in": "r²SCAN", "starting_structure": "a calculated one from the Alexandria database"}, "ground_state": {"method": "r²SCAN", "program": "our DFT code", "energy_above_hull_meV_per_atom": 0, "magnetic_order": "none"}, "notes_on_the_results": {"notes": ["VASP then ran HSE06 on three of the defect's structures and on the perfect cell, with the atoms held. Those are the states that were stable in r²SCAN or might become so, and the hybrid hasn't tested any other charge. The valence-band top is the perfect cell's highest level, moved by r²SCAN's step from its k-point to the true top, and the gap of 2.1 eV is HSE06's by our DFT code. These values leave out spin–orbit coupling, which narrows the ground state's gap by 0.05 eV.", "As the Fermi level rises through the gap, the defect's charge goes from 0 to −1. (0/−1) lies 1.06 eV above the valence-band top and 1.05 eV below the conduction-band bottom. No positive state was found to be stable in the gap.", "Counting from the valence-band top, the study from r²SCAN's energies, in the same gap, has (0/−1) at 1.31 eV.", "At a charge of −1, it has 1 As at 1.83 Å, 1 Te at 1.93 Å and 1 Ag at 2.19 Å, where O had 1 As at 1.85 Å, 1 Te at 1.94 Å and 1 Ag at 2.48 Å. At a charge of 0, with one unpaired electron and 79% of the atoms' spin on one N and one Ag, it has 1 As at 1.86 Å, 1 Te at 1.97 Å and 1 Ag at 2.15 Å, where O had 1 As at 1.85 Å, 1 Te at 1.94 Å and 1 Ag at 2.48 Å.", "At a charge of 0, HSE06 leaves a force of 1.5 eV/Å, net of any in the perfect cell, on an atom, so that state might gain up to some tenths of an eV by relaxing."], "on_the_method": {"known_error": "Only two deep acceptors' levels were checked, which were 0.06 and 0.13 eV deeper than measured."}}, "run_times": {"this_property": ["Our DFT code, r²SCAN single point (18 atoms, 48 k-points): 11 s on 4 vCPUs (Intel Xeon).", "Our DFT code, HSE06 single point with band energies (18 atoms, 75 k-points, bands at 3 k-points): 97 s on 16 vCPUs (Intel Xeon).", "Our DFT code, r²SCAN single point with band energies (18 atoms, 108 k-points, bands at 4 k-points): 17 s on 4 vCPUs (Intel Xeon).", "Our DFT code, r²SCAN DFPT Γ-point phonons, permittivity and Born charges with their ground state (18 atoms, 108 k-points, further k-points of its own for the field's response): 1.8 min on 16 vCPUs (Intel Xeon).", "pydefect, finite-size charge corrections, 16 runs: 2 to 4 s each on 4 vCPUs (AMD EPYC), summing to 40 s.", "Its runs, timed or not, include those on the perfect crystal, and the semilocal search for the defect's structures."]}}